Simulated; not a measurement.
{"formula": "BiCdVO5", "space_group": "Pna2_1", "property": "spin–orbit splittings at the band edges", "method": {"name": "r²SCAN with spin–orbit coupling", "program": "dft", "known_error": "In our tests on 11 semiconductors with no atom heavier than tellurium, r²SCAN's split-off energies were typically 5% under the measured ones (in Carrier and Wei, arXiv:cond-mat/0403409), while its gaps are usually too narrow, and its spin splittings have had only one test against measurement (Sakano et al., arXiv:1205.3005)."}, "notes": ["The bands, and so the gap, were made self-consistent with spin–orbit coupling, with no atom moved.", "Coordinates of k are in the reciprocal axes of the conventional cell.", "The remaining notes are on the crystal's structure and ground state.", "With spin–orbit coupling a gap in r²SCAN is usually too narrow, so it needn't be nearer the real one than the gap without."], "caution": "The crystal's structure or ground state is in some doubt; see the notes after the results.", "structure": {"cell": {"a": 14.247, "b": 5.506, "c": 11.712}, "sites": [["Bi", "4a", 0.0861, 0.2465, 0], ["Bi", "4a", 0.1994, 0.7766, 0.1505], ["Cd", "4a", 0.0443, 0.2665, 0.6428], ["Cd", "4a", 0.0878, 0.2899, 0.3009], ["V", "4a", 0.153, 0.8016, 0.4653], ["V", "4a", 0.1565, 0.7745, 0.8155], ["O", "4a", 0.0644, 0.5713, 0.8057], ["O", "4a", 0.0785, 0.0192, 0.1515], ["O", "4a", 0.0869, 0.0664, 0.4642], ["O", "4a", 0.087, 0.5202, 0.1322], ["O", "4a", 0.0932, 0.6018, 0.5459], ["O", "4a", 0.1374, 0.0336, 0.7392], ["O", "4a", 0.1562, 0.6711, 0.3315], ["O", "4a", 0.1639, 0.8675, 0.9564], ["O", "4a", 0.236, 0.3472, 0.0188], ["O", "4a", 0.2412, 0.1401, 0.2763]], "relaxed_in": "r²SCAN", "starting_structure": "a measured one from the Crystallography Open Database"}, "values": {"r²SCAN_gap_without_the_coupling_eV": 2.99, "r²SCAN_gap_with_the_coupling_eV": 2.86, "valence_top_at": "near k = (0, 0.04, 0)", "conduction_bottom_at": "near k = (0, 0.04, 0)", "valence_spin_splitting_meV": 3, "valence_spin_splitting_coefficient_α_eV_Å": "under 0.05", "conduction_spin_splitting_meV": 32, "conduction_spin_splitting_coefficient_α_eV_Å": 0.35}, "ground_state": {"method": "r²SCAN", "program": "dft", "energy_above_hull_meV_per_atom": 0, "magnetic_order": "none"}, "notes_on_the_results": {"notes": ["Without the coupling, neither edge is a threefold level that lies clear of the other bands, so no split-off energy is given.", "Spins at the valence edge: the band's two branches lie 3.1 meV apart. The edge lies 0.037 Å⁻¹ from Γ, where time reversal makes them meet, and under 1 meV higher than the band there. Near Γ they have no splitting that is linear in k, or one with a coefficient under 0.05 eV Å. The fit gives about 0.042, which is too small to be resolved here.", "Spins at the conduction edge: the band's two branches lie 32 meV apart. The edge lies 0.048 Å⁻¹ from Γ, where time reversal makes them meet, and 10 meV lower than the band there. Near Γ they part by 2αk, with a linear coefficient α of 0.35 eV Å along [0 1 0], 0.06 along [1 0 0], and next to nothing at right angles to both. The spins keep mostly to one axis, along [1 0 0]. Their component along it makes up 100% of their squared length, with each direction of k weighted by its splitting squared. Rashba's pattern makes up 56% of the spins' squared length, with the same weights.", "The remaining notes are on the crystal's structure and ground state.", "The ground state's band edges weren't searched for again with spin–orbit coupling, so its gap with that may be too wide.", "Without spin–orbit coupling, a wide gap in r²SCAN of an oxide of Bi is typically within about 10% of the measured edge of absorption."]}, "run_times": {"this_property": ["r²SCAN+SOC single point with band energies (64 atoms, 12 k-points, with a search for the band edges over many further k-points): 26 min on 16 vCPUs (Intel Xeon)."]}}